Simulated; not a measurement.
{"formula": "Sb2SeS2", "space_group": "R-3m", "property": "electric field gradients and quadrupole couplings", "method": {"name": "r²SCAN+rVV10", "program": "dft", "known_error": "In our tests on 74 crystals, 83 quadrupole couplings of various elements lay typically 10% from the measured ones, and within 25% four times in five, though small ones can be far off."}, "notes": ["The gradients are for atoms at rest. Vzz is the tensor's principal value of largest size. A coupling is the size of eQVzz/h, for the isotope's tabulated quadrupole moment Q (Stone, IAEA, INDC(NDS)-0833, 2021).", "Spin–orbit coupling is left out, which can move the gradients at and beside Sb. In our tests it moved some heavy elements' by next to nothing, and Bi's in Bi₂Se₃ by over half.", "The remaining notes are on the crystal's structure and ground state.", "Without spin–orbit coupling, a narrow gap in r²SCAN+rVV10 of a compound of Sb, Te, Hg or Tl can be too wide as well as too narrow.", "With spin–orbit coupling a gap in r²SCAN+rVV10 is usually too narrow, so it needn't be nearer the real one than the gap without."], "structure": {"cell": {"a": 3.938, "c": 28.288}, "sites": [["Sb", "6c", 0, 0, 0.4013], ["Se", "3a", 0, 0, 0], ["S", "6c", 0, 0, 0.2158]], "relaxed_in": "r²SCAN+rVV10", "starting_structure": "a calculated one from the Open Quantum Materials Database"}, "values": {"sites": {"Sb": {"Vzz_1e21_V_per_m2": -0.64, "asymmetry": 0.0, "Vzz_axis": "along c", "isotope": "121Sb", "quadrupole_coupling_size_MHz": 8.39, "highest_NQR_line_MHz": 2.52}, "Se": {"Vzz_1e21_V_per_m2": 12.6, "asymmetry": 0.0}, "S": {"Vzz_1e21_V_per_m2": -4.04, "asymmetry": 0.0, "isotope": "33S", "quadrupole_coupling_size_MHz": 6.79, "highest_NQR_line_MHz": 3.39}}}, "ground_state": {"method": "r²SCAN+rVV10", "program": "dft", "energy_above_hull_meV_per_atom": 76, "magnetic_order": "none"}, "notes_on_the_results": {"notes": ["By Löwdin's projections, Sb's p orbital along the axis of Vzz holds 0.79 electrons, and the two across it 0.79 each on average. These counts move charge from anions to cations, so they compare only between sites with like neighbours, and to about 0.03 electron. In our tests an imbalance of under 0.2 electron followed the gradient poorly."]}, "run_times": {"this_property": ["r²SCAN+rVV10 single point with electric field gradients (5 atoms, 392 k-points): 7 s on 4 vCPUs (AMD EPYC).", "r²SCAN+rVV10 single point (5 atoms, 392 k-points): 7 s on 4 vCPUs (AMD EPYC).", "Together these used 56 vCPU-seconds."]}}